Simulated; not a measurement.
{"material": "amorphous SiO₂/largely crystalline HfO₂ with an oxide layer of 50% Ga and 50% Po", "family": "dipole layers between amorphous silica and largely crystalline hafnia", "design": {"dopant": "Ga", "codopant": "Po", "share": 50}, "added_cations_1e14_per_cm2": {"Ga": 3.63, "Po": 3.63}, "method": "Learned potentials made this structure. NEP89 quenched the two films, and PET-MAD relaxed them, and then, with every mass set to 25 u, melted the middle of the stack at 5000 K, held it at 3200 K for 4.5 ps, cooled it to 1400 K in 9 ps and then to 100 K, and relaxed it. r²SCAN at 500 eV (PAW, Γ point, dipole correction) then relaxed it for up to 12 steps, towards 0.12 eV/Å. Atoms tagged 0 stayed where the potentials put them, and those tagged 2 moved as one body. The undoped stacks' and crystalline oxides' values were calculated beforehand in the DFT code, with the same PAW files. A threshold shift is the vacuum step of a blank, which is the same stack with a layer of HfO₂, less this stack's.", "check_against_measurements": "This method missed its check: for six elements, differences between mean shifts were 0.32 V off, where 0.25 was allowed and predicting no change gives 0.44. That supports a large change's direction, and not its size. The other quantities are unchecked. No measured shift was compared for Ga. No measured shift was compared for Po.", "limits": "There is no silicon channel, gate metal or fixed charge, and the layer was put at the interface by hand. The potentials have no explicit long-range electrostatics. PET-MAD's energies favour large dipoles more than r²SCAN's do, so it probably exaggerates differences between layers. The slab's free faces can set its gap. The melt's height is fixed by an assumed volume for each oxide, which the added thickness mostly repeats.", "note": "This is one small glass. Its step scatters from glass to glass by 0.6 to 1.2 V, depending on the layer, so only the mean of many is a prediction. A state's shares are as the DFT code divides it among the atoms, and another division would give other shares.", "zero_of_the_shifts": "The blank only adds HfO₂ to HfO₂, which should shift nothing, yet its vacuum step lies 0.26 ± 0.05 V from that of the stack with no layer, for an unknown cause. So the zero of these shifts is unsure by about that much, and those from the blank were mostly more negative than the measured ones.", "threshold_shift_of_all_cells_V": {"mean": -0.516, "standard_error": 0.066, "cells": 127, "mean_from_the_stack_with_no_layer": -0.252}, "r2SCAN": {"vacuum_step_hafnia_less_silica_eV": -0.183, "slab_gap_eV": 2.557, "highest_filled_state_shares": {"O": 0.95, "Si": 0.0, "Hf": 0.05, "Po": 0.0, "Ga": 0.0}, "lowest_empty_state_shares": {"O": 0.49, "Si": 0.02, "Hf": 0.03, "Po": 0.45, "Ga": 0.01}, "threshold_shift_V": -0.833, "largest_force_left_eV_per_angstrom": 0.088, "dopants": {"Ga": {"effective_coordination_number": 3.9, "oxygen_bond_angstrom": 1.849, "share_of_its_oxygens_on_Si": 0.4, "share_of_its_oxygens_on_Hf": 0.53}, "Po": {"effective_coordination_number": 3.83, "oxygen_bond_angstrom": 2.111, "share_of_its_oxygens_on_Si": 0.43, "share_of_its_oxygens_on_Hf": 0.5}}, "Si_O_Si_bridges": 40, "oxygens_on_one_Si": 16, "O_O_bonds": 0}, "structure_from_the_learned_potentials": {"cell_angstrom": [10.5, 10.5, 29.0], "elements": "O Si O O O Si Si Si Si O O Si O O O O Si O O O O O O Si O Si O O O O O Si O O O O Si O O Si O O Si O Si Si O O O Si Si Si Si O Si Si O Si O O O Si Si O O O O O O O O O O Hf O O O Hf Hf Hf O O O Hf O O O O Hf Hf Hf Hf O Hf Hf O O O O O Hf Hf O O O Hf Hf Hf O O O O O O O Hf O O O O O O O Hf O O Hf Hf Hf O O Hf O O O O Hf O O O O O O Hf O O O O Po Po O O O O Ga O O O Po Ga O Ga O O Po Ga", "tags": "1001110111111100000110001101011101111010101110000101000111010000011100012222111221212111111121221122212122212222111211122112121221112211221122121111111111111111111111", "positions_angstrom": [[3.17, 9.484, 14.791], [4.524, 10.298, 5.777], [1.972, 4.996, 6.323], [3.321, 0.061, 9.745], [3.936, 3.754, 12.752], [4.853, 2.812, 11.768], [3.104, 3.962, 6.893], [1.907, 7.04, 11.464], [6.784, 8.831, 12.465], [0.91, 7.946, 10.521], [4.293, 5.595, 15.009], [0.758, 0.012, 12.993], [4.35, 1.283, 11.776], [7.757, 4.589, 10.961], [4.598, 0.019, 7.415], [3.506, 0.895, 5.114], [0.924, 6.164, 6.788], [7.426, 4.479, 6.17], [9.435, 8.549, 8.487], [3.373, 7.794, 11.643], [7.37, 10.194, 11.814], [1.912, 10.171, 6.719], [0.801, 6.593, 8.357], [9.848, 1.529, 6.121], [2.099, 10.347, 12.093], [5.277, 5.96, 16.275], [3.828, 8.836, 5.553], [8.611, 2.133, 11.555], [4.62, 3.964, 6.226], [1.506, 7.171, 13.083], [4.798, 6.132, 9.855], [10.37, 7.452, 9.351], [3.237, 8.404, 8.072], [5.871, 3.3, 15.553], [6.47, 7.652, 11.409], [1.248, 3.929, 13.484], [2.91, 0.877, 11.107], [7.57, 10.186, 7.37], [6.316, 2.876, 12.37], [2.565, 8.672, 6.597], [10.003, 0.016, 11.983], [9.697, 3.078, 6.528], [7.811, 3.428, 12.104], [7.815, 8.324, 13.641], [5.902, 7.334, 9.913], [2.15, 1.126, 5.997], [9.974, 0.565, 7.434], [9.91, 5.659, 6.404], [6.497, 2.114, 6.757], [4.712, 4.646, 9.214], [7.138, 0.727, 6.187], [8.656, 0.541, 11.279], [8.919, 4.444, 6.876], [8.658, 4.427, 8.494], [4.135, 9.626, 8.7], [8.204, 5.466, 9.668], [5.388, 8.77, 9.341], [1.484, 2.765, 14.562], [6.092, 4.233, 8.372], [2.086, 2.276, 10.975], [2.488, 2.455, 6.893], [8.942, 10.105, 8.252], [6.124, 3.7, 6.829], [1.508, 7.546, 6.114], [8.492, 1.073, 5.342], [7.144, 6.605, 9.15], [8.722, 0.282, 9.694], [9.432, 6.406, 10.149], [3.309, 4.565, 8.358], [6.03, 0.002, 5.241], [0.724, 1.404, 5.264], [4.671, 3.488, 10.328], [3.561, 2.724, 22.068], [5.311, 3.84, 22.35], [0.065, 5.25, 21.868], [5.305, 5.211, 23.818], [0.31, 8.944, 18.317], [7.217, 0.047, 19.759], [6.804, 5.234, 19.718], [7.064, 1.257, 23.459], [7.062, 0.0, 21.877], [8.522, 2.578, 16.496], [1.81, 10.461, 23.831], [7.957, 4.265, 15.466], [7.059, 7.974, 22.06], [1.954, 6.488, 19.608], [1.675, 9.376, 20.352], [7.114, 9.324, 17.96], [3.306, 10.222, 16.634], [5.425, 2.739, 17.516], [0.285, 5.102, 19.729], [1.696, 2.664, 17.864], [3.55, 5.251, 21.868], [8.593, 2.677, 18.701], [8.815, 3.839, 22.352], [8.808, 5.214, 23.819], [1.905, 4.817, 17.643], [9.631, 5.369, 15.658], [8.817, 10.461, 23.829], [5.312, 10.462, 23.832], [5.309, 9.092, 22.359], [3.528, 4.976, 19.375], [3.558, 10.5, 21.875], [1.139, 7.184, 15.849], [0.064, 2.724, 22.07], [3.555, 6.502, 23.453], [1.812, 3.841, 22.356], [0.109, 0.087, 19.764], [0.063, 0.002, 21.871], [0.058, 7.976, 22.063], [5.315, 2.404, 23.879], [1.804, 7.654, 23.883], [7.183, 4.056, 18.067], [5.258, 4.021, 20.178], [6.654, 1.664, 18.749], [3.563, 1.255, 23.459], [4.816, 0.888, 16.859], [9.985, 6.351, 18.308], [0.933, 1.378, 13.856], [1.814, 2.404, 23.886], [5.31, 7.652, 23.881], [8.715, 4.305, 20.184], [5.144, 7.548, 16.639], [7.057, 6.504, 23.448], [3.43, 8.825, 18.118], [7.054, 5.25, 21.864], [5.421, 8.097, 18.656], [8.81, 9.092, 22.355], [0.064, 1.253, 23.459], [0.379, 9.434, 14.161], [4.853, 5.027, 17.545], [8.952, 8.112, 18.271], [7.066, 2.725, 22.065], [8.805, 7.654, 23.88], [8.799, 9.184, 20.084], [1.89, 4.004, 20.219], [1.808, 9.092, 22.356], [3.557, 7.975, 22.069], [2.997, 2.705, 15.15], [3.625, 2.981, 18.358], [1.808, 5.212, 23.83], [8.813, 2.405, 23.886], [4.916, 6.517, 19.699], [0.058, 6.506, 23.453], [5.412, 9.119, 13.318], [1.97, 5.485, 11.06], [5.57, 9.398, 20.156], [6.82, 5.857, 15.774], [7.078, 9.066, 15.531], [9.756, 0.974, 15.985], [8.293, 3.96, 13.542], [8.917, 8.342, 16.174], [9.391, 0.72, 17.978], [1.748, 0.802, 16.901], [4.346, 3.794, 14.607], [10.376, 3.562, 18.427], [8.83, 1.345, 20.222], [1.284, 1.535, 19.404], [3.73, 7.87, 13.732], [2.119, 3.885, 11.894], [7.303, 6.982, 18.883], [0.536, 5.68, 16.801], [7.871, 0.366, 15.166], [0.576, 2.883, 15.917], [10.29, 7.43, 14.386], [1.908, 8.204, 19.012]]}, "structure_after_r2SCAN": {"cell_angstrom": [10.5, 10.5, 29.0], "elements": "O Si O O O Si Si Si Si O O Si O O O O Si O O O O O O Si O Si O O O O O Si O O O O Si O O Si O O Si O Si Si O O O Si Si Si Si O Si Si O Si O O O Si Si O O O O O O O O O O Hf O O O Hf Hf Hf O O O Hf O O O O Hf Hf Hf Hf O Hf Hf O O O O O Hf Hf O O O Hf Hf Hf O O O O O O O Hf O O O O O O O Hf O O Hf Hf Hf O O Hf O O O O Hf O O O O O O Hf O O O O Po Po O O O O Ga O O O Po Ga O Ga O O Po Ga", "tags": "1001110111111100000110001101011101111010101110000101000111010000011100012222111221212111111121221122212122212222111211122112121221112211221122121111111111111111111111", "positions_angstrom": [[3.039, 9.65, 14.648], [4.524, 10.298, 5.777], [1.972, 4.996, 6.323], [3.306, 0.071, 9.725], [3.811, 3.812, 12.65], [4.753, 2.824, 11.743], [3.104, 3.962, 6.893], [1.852, 7.091, 11.437], [6.704, 8.87, 12.404], [0.863, 7.999, 10.49], [4.101, 5.736, 14.83], [0.648, 0.08, 12.945], [4.237, 1.302, 11.795], [7.672, 4.62, 10.93], [4.598, 0.019, 7.415], [3.506, 0.895, 5.114], [0.924, 6.164, 6.788], [7.426, 4.479, 6.17], [9.435, 8.549, 8.487], [3.317, 7.835, 11.62], [7.231, 10.242, 11.718], [1.912, 10.171, 6.719], [0.801, 6.593, 8.357], [9.848, 1.529, 6.121], [1.967, 10.386, 12.016], [5.078, 6.113, 16.11], [3.828, 8.836, 5.553], [8.491, 2.167, 11.534], [4.62, 3.964, 6.226], [1.389, 7.23, 13.028], [4.801, 6.112, 9.862], [10.352, 7.451, 9.337], [3.237, 8.404, 8.072], [5.681, 3.441, 15.447], [6.452, 7.646, 11.383], [1.082, 4.029, 13.326], [2.828, 0.9, 11.059], [7.57, 10.186, 7.37], [6.203, 2.925, 12.36], [2.565, 8.672, 6.597], [9.863, 0.035, 11.977], [9.697, 3.078, 6.528], [7.699, 3.468, 12.084], [7.75, 8.428, 13.572], [5.891, 7.326, 9.892], [2.15, 1.126, 5.997], [9.974, 0.565, 7.434], [9.91, 5.659, 6.404], [6.497, 2.114, 6.757], [4.709, 4.633, 9.208], [7.138, 0.727, 6.187], [8.546, 0.578, 11.243], [8.919, 4.444, 6.876], [8.658, 4.427, 8.494], [4.135, 9.626, 8.7], [8.176, 5.474, 9.646], [5.38, 8.767, 9.333], [1.302, 2.892, 14.437], [6.092, 4.233, 8.372], [2.023, 2.305, 10.885], [2.488, 2.455, 6.893], [8.942, 10.105, 8.252], [6.124, 3.7, 6.829], [1.508, 7.546, 6.114], [8.492, 1.073, 5.342], [7.132, 6.62, 9.106], [8.691, 0.311, 9.668], [9.412, 6.403, 10.132], [3.309, 4.565, 8.358], [6.03, 0.002, 5.241], [0.724, 1.404, 5.264], [4.634, 3.439, 10.274], [3.341, 2.837, 21.9], [5.091, 3.954, 22.182], [-0.156, 5.364, 21.7], [5.084, 5.325, 23.651], [0.106, 9.068, 18.137], [7.005, 0.182, 19.616], [6.6, 5.37, 19.559], [6.844, 1.371, 23.291], [6.841, 0.114, 21.709], [8.338, 2.688, 16.356], [1.59, 10.575, 23.663], [7.76, 4.407, 15.417], [6.838, 8.088, 21.892], [1.731, 6.616, 19.441], [1.466, 9.496, 20.174], [6.913, 9.455, 17.759], [3.1, 10.383, 16.493], [5.217, 2.896, 17.42], [0.064, 5.228, 19.604], [1.499, 2.802, 17.732], [3.329, 5.365, 21.7], [8.398, 2.804, 18.555], [8.594, 3.953, 22.184], [8.587, 5.328, 23.652], [1.744, 4.937, 17.483], [9.429, 5.53, 15.554], [8.596, 10.575, 23.661], [5.091, 10.576, 23.664], [5.088, 9.206, 22.192], [3.306, 5.114, 19.239], [3.338, 10.613, 21.708], [0.981, 7.278, 15.77], [-0.157, 2.838, 21.902], [3.334, 6.616, 23.285], [1.591, 3.955, 22.188], [-0.087, 0.205, 19.61], [-0.158, 0.116, 21.704], [-0.163, 8.089, 21.895], [5.095, 2.518, 23.711], [1.583, 7.768, 23.715], [7.01, 4.209, 17.861], [5.068, 4.144, 19.969], [6.47, 1.801, 18.586], [3.342, 1.368, 23.291], [4.603, 1.047, 16.727], [9.77, 6.478, 18.188], [0.808, 1.482, 13.742], [1.594, 2.518, 23.718], [5.089, 7.766, 23.713], [8.495, 4.419, 20.013], [4.91, 7.707, 16.434], [6.836, 6.618, 23.28], [3.224, 8.965, 17.951], [6.834, 5.364, 21.696], [5.204, 8.224, 18.491], [8.589, 9.206, 22.188], [-0.157, 1.367, 23.292], [0.29, 9.523, 14.135], [4.651, 5.184, 17.375], [8.751, 8.231, 18.122], [6.845, 2.839, 21.898], [8.584, 7.768, 23.712], [8.579, 9.31, 19.906], [1.665, 4.128, 20.043], [1.587, 9.206, 22.188], [3.336, 8.089, 21.901], [2.805, 2.852, 15.052], [3.415, 3.127, 18.226], [1.588, 5.326, 23.662], [8.592, 2.518, 23.718], [4.71, 6.652, 19.532], [-0.163, 6.62, 23.285], [5.331, 9.125, 13.26], [1.924, 5.551, 10.983], [5.361, 9.516, 19.969], [6.614, 6.026, 15.589], [6.935, 9.198, 15.432], [9.581, 1.12, 15.856], [8.173, 4.026, 13.51], [8.764, 8.45, 16.042], [9.216, 0.837, 17.817], [1.523, 0.945, 16.734], [4.167, 3.915, 14.505], [10.173, 3.714, 18.249], [8.614, 1.468, 20.058], [1.063, 1.666, 19.251], [3.601, 7.981, 13.691], [2.018, 3.932, 11.775], [7.08, 7.107, 18.693], [0.341, 5.784, 16.711], [7.718, 0.466, 15.038], [0.364, 3.027, 15.759], [10.146, 7.542, 14.325], [1.696, 8.328, 18.834]]}, "run_times": ["melt and quench of 2 cells with the learned potential PET-MAD, 64 runs (166 atoms): 2,006 to 6,921 s each on 4 vCPUs (AMD EPYC, Intel Xeon).", "r²SCAN relaxation, 128 runs (166 atoms): 451 to 1,874 s each on 16 vCPUs (AMD EPYC, Intel Xeon).", "HSE06 single point, 4 runs (166 atoms): 658 to 1,834 s each on 16 vCPUs (AMD EPYC, Intel Xeon)."]}